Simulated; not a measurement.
{"formula": "Li2MoO3(TeO3)", "space_group": "P2_1/c", "property": "relaxed structure and ground state", "method": {"name": "AM05", "program": "VASP 6.6.1", "in_general": "The crystal is relaxed with density functional theory in VASP, a plane-wave PAW code, using AM05, a GGA functional, with spin. DFT starts from a learned potential's guess (PET-MAD or PET-OMat) where that lies near the starting structure, and from the starting structure too where the guess goes far. A few collinear magnetic orders are tried wherever a moment survives, and the relaxation keeps the starting symmetry unless such an order lowers it. All this is at 0 K, for perfectly ordered crystals, without zero-point energy, spin–orbit coupling, a Hubbard U or long-range dispersion forces. VASP gives the energies, forces and stresses, and our own optimiser moves the atoms and the cell, with the stress corrected for the finite cutoff."}, "values": {"volume_Å3_per_atom": 12.29, "density_g_per_cm3": 4.51, "band_gap_eV": 2.94, "least_direct_gap_eV": 3.02, "magnetic_order": "none"}, "structure": {"cell": {"a": 5.362, "b": 13.178, "c": 8.474, "beta": 124.85}, "sites": [["Li", "4e", 0.0372, 0.0652, 0.2364], ["Li", "4e", 0.2648, 0.1459, 0.0216], ["Mo", "4e", 0.4737, 0.0935, 0.7547], ["Te", "4e", 0.1819, 0.7091, 0.9308], ["O", "4e", 0.1521, 0.06, 0.7563], ["O", "4e", 0.1913, 0.694, 0.7036], ["O", "4e", 0.2266, 0.2507, 0.6959], ["O", "4e", 0.3077, 0.0176, 0.1614], ["O", "4e", 0.322, 0.0955, 0.5097], ["O", "4e", 0.3296, 0.6537, 0.4621]], "relaxed_in": "AM05", "starting_structure": "a measured one from the Crystallography Open Database", "before_relaxation": {"space_group": "P2_1/c", "cell": {"a": 5.383, "b": 13.003, "c": 8.454, "beta": 124.62}, "sites": [["Li", "4e", 0.0323, 0.07, 0.2329], ["Li", "4e", 0.2581, 0.1476, 0.0164], ["Mo", "4e", 0.4702, 0.0897, 0.7528], ["Te", "4e", 0.1861, 0.7078, 0.9346], ["O", "4e", 0.1642, 0.0534, 0.7641], ["O", "4e", 0.1935, 0.6919, 0.7115], ["O", "4e", 0.2164, 0.2489, 0.6916], ["O", "4e", 0.3038, 0.0197, 0.1633], ["O", "4e", 0.3102, 0.0909, 0.5079], ["O", "4e", 0.3346, 0.6559, 0.4671]]}}, "measured": ["Measured at 293 K: a = 5.383 Å, b = 13.003 Å, c = 8.454 Å and β = 124.62° (Nguyen and Halasyamani, Inorganic Chemistry, 2012; COD 4330275). The relaxed volume is 0.9% larger. In the measured cell, the relaxed fractional coordinates put every atom within 0.11 Å of its measured place."], "notes_on_the_results": {"notes": ["Relaxed Li₂MoO₃(TeO₃): space group P2_1/c, 40 atoms in the primitive cell, 12.29 Å³ per atom, 4.51 g/cm³", "Neighbours: Li1 has 5 O (4 at 1.95 to 2.07 and 1 at 2.73 Å) [1 more O at 2.97 Å]. Li2 has 5 O at 2.00 to 2.27 Å. Mo has 6 O (3 at 1.74 to 1.79 and 3 at 2.09 to 2.35 Å) [MoO₆ octahedron, uneven bonds, angles 76 to 104°]. Te has 3 O (1 at 1.89, 1 at 1.93 and 1 at 1.96 Å) [TeO₃ trigonal pyramid]. O1 has 1 Mo at 1.79 Å and 2 Li at 1.96 and 2.27 Å. O2 has 1 Te at 1.96 Å, 1 Mo at 2.09 Å and 1 Li at 2.17 Å. O3 has 1 Te at 1.89 Å, 2 Li at 2.10 and 2.73 Å and 1 Mo at 2.35 Å. O4 has 1 Mo at 1.75 Å and 2 Li at 1.99 and 2.00 Å. O5 has 1 Mo at 1.74 Å and 1 Li at 1.95 Å. O6 has 1 Te at 1.93 Å, 2 Li at 2.07 and 2.10 Å and 1 Mo at 2.15 Å. The shortest Li–Li distance is 2.91 Å and Li–Mo 3.12 Å.", "Elemental O couldn't be calculated in AM05, so there is no formation energy.", "Magnetism: no moments survive from a start with parallel spins.", "Band gap (AM05): 2.94 eV, indirect, from Γ to the zone-boundary point k = (0, 0.5, 0.5). The least direct gap is 3.02 eV, at Γ. Here k is in the reciprocal axes of the conventional cell."]}, "run_times": {"this_calculation": ["The learned potential PET-MAD, first guess at the structure, which DFT may not use (40 atoms): 56 s on 4 vCPUs (AMD EPYC).", "VASP, AM05 single point, 2 runs (40 atoms): 4.4 min (12 k-points, spin-polarised, light settings) and 6.5 min (48 k-points) on 32 vCPUs.", "The learned potential PET-OMat, finite-difference Hessian to precondition DFT's relaxation (40 atoms): 15 s on 4 vCPUs (Intel Xeon).", "VASP, AM05 relaxation (40 atoms, 12 k-points, 5 steps): 8.1 min on 32 vCPUs (AMD EPYC).", "VASP, AM05 single point with band energies (40 atoms, 20 k-points, bands at 125 k-points): 21 min on 32 vCPUs (AMD EPYC).", "Together these used 21 vCPU-hours."]}}